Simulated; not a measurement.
{"formula": "CaLaPt8B2", "space_group": "P6/mmm", "property": "optical response and colour of a metal", "method": {"name": "r²SCAN", "program": "dft", "known_error": "In our tests on 21 metals, its reflectance near 633 nm missed the measured one by 4 percentage points in the median, but by 19 to 28 in copper, TiN and AuAl₂, and in an earlier test by 38 in VN."}, "notes": ["The spectrum is that of independent particles, without local fields or spin–orbit coupling. The free electrons' damping isn't calculated, but taken as 0.1 eV. The transitions between bands are smeared by 0.1 eV, and their lifetimes, which would smooth peaks and dips, are left out.", "A reflectance is a flat surface's at normal incidence, and the colour is that of its mirror reflection in daylight. They and ε are means over polarisations. The film is free-standing and has that mean ε, and the sunlight is AM1.5G. The sphere is far smaller than the wavelength, and a value for a range is a mean over photon energy. The dip is the lowest clear local minimum from 390 to 750 nm, and its place is only rough.", "r²SCAN misplaces the f levels of La, so the transitions from or to them are unreliable.", "The lowest plasmon is taken as the first energy at which ε₁ rises through zero with an ε₂ under 2, or under 5 if that zero is sharp. The strongest peak of energy loss can lie far higher. Over 8 eV ε₁ often grazes zero, so the plasmon can be many eV wide, and another zero could have counted. Its energy hasn't been tested against measurement."], "structure": {"cell": {"a": 5.473, "c": 7.582}, "sites": [["Ca", "1a", 0, 0, 0], ["La", "1b", 0, 0, 0.5], ["Pt", "2d", "1/3", "2/3", 0.5], ["Pt", "6i", 0.5, 0, 0.1972], ["B", "2c", "1/3", "2/3", 0]], "relaxed_in": "r²SCAN", "starting_structure": "a calculated one, made by putting other elements into a structure from the Materials Project or the Crystallography Open Database and relaxing it with the learned potential PET-OMat"}, "values": {"unscreened_plasma_energy_of_free_electrons_eV": 3.86, "least_unscreened_plasma_energy_over_polarisations_eV": 3.02, "polarisation_of_plasmon_and_onset": "along c", "lowest_plasmon_eV": 12.38, "interband_onset_eV": null, "reflectance_percent": {"450 nm": 55, "550 nm": 57, "633 nm": 61, "650 nm": 61}, "permittivity_at_633_nm": {"ε1": -3.6, "ε2": 25}, "dip_in_reflectance": {"wavelength_nm": 480, "reflectance_percent": 52}, "interband_ε2": {"0.5 eV": 52, "0.75 eV": 33, "1 eV": 37, "1.25 eV": 42, "1.5 eV": 29, "2 eV": 24, "3 eV": 15, "5 eV": 5.9}, "plasmonic_quality_−ε1/ε2_at_633_nm": 0.14, "colour_CIELAB": {"L*": 80, "a*": 3, "b*": 3, "C*": 4}, "sunlight_absorbed_by_an_opaque_piece_percent": 40, "daylight_through_a_10_nm_film_percent": 23, "width_of_hyperbolic_range_eV": 0.0, "absorption_of_a_small_sphere_in_water_um2_per_um3": {"400 to 700 nm": 14, "700 to 1350 nm": 4.0}, "mean_interband_ε2_from_800_to_2500_nm": 38}, "ground_state": {"method": "r²SCAN", "program": "dft", "energy_above_hull_meV_per_atom": 0, "magnetic_order": "none"}, "notes_on_the_results": {"notes": ["The free electrons' plasma energy is 3.86 eV (3.0 across c and 5.2 along c). The plasmon is given for light polarised along c, where the crystal conducts best. That polarisation's ε₁ first rises through zero at 4.79 eV, but with an ε₂ of 5.6 that is too damped to count as a plasmon. The lowest zero that is sharp, or has little loss, is the plasmon at 12.38 eV.", "For light polarised along c, the ε₂ of the transitions between bands is already over 1 at 0.3 eV, the lowest energy that is looked at, so no onset is given. A clear window, in which it stays under 1 just above the plasmon, is looked for only where the plasmon lies under 5 eV.", "At 633 nm, by axis, ε is 1.1 + 27i across c and −13 + 23i along c. Depending on the polarisation, it reflects 58% across c and 68% along c, a contrast of 11 points by the unrounded values.", "The absorption of a small sphere of it in water has no strong, clear peak between 0.5 and 5 eV, but rises to 70 μm² per μm³ by 5 eV. The sphere's plasmon needs ε₁ near −3.5 and a small ε₂.", "From 0.47 eV to 1.99 eV, ε₁ is negative for one polarisation and positive for another, and that is the widest of several such stretches. But to count as hyperbolic it has to be larger in size than ε₂ in both, and no such range is 0.05 eV wide. Within that stretch it comes nearest at 0.72 eV, where ε is 26 + 30i across c and −61 + 49i along c."]}, "run_times": {"this_property": ["r²SCAN single point with independent-particle optics (12 atoms, 384 k-points, 203 bands, k·p interpolation between the k-points): 3.3 min on 4 vCPUs (AMD EPYC)."]}}